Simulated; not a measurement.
{"formula": "WAlB", "space_group": "Cmcm", "property": "surface energy and work function", "of": {"face": "(1 1 0)", "terminations": ["half a plane of Al, with B at 0.52 Å beneath it as cut", "half a plane of Al, with W at 0.66 Å beneath it as cut"]}, "method": {"name": "r²SCAN on a slab", "program": "dft", "known_error": "In our r²SCAN tests, work functions were 0.2 eV too low on average and up to 0.7 (37 faces of 16 crystals), and five elements' mean surface energies within 21% of measurement; compounds' are untested."}, "notes": ["The surface stress is rough: in our test on one face of a metal, it went from 0.8 to 1.9 N/m with the mesh and the thickness.", "The cut leaves half of one plane on each side, and a face that ends in a whole plane can have very different values.", "The slab's two sides differ, so its energy and stress are their means, and any pair of numbers is in the order of the terminations.", "The slab is bare and stoichiometric. A learned potential (PET-OMat) chose its cut and starting positions, from which r²SCAN relaxed it, with its middle held. A reconstruction may have been missed, and no other thickness was tried.", "The values leave out spin–orbit coupling."], "values": {"mean_surface_energy_J_per_m2": 3.02, "work_function_eV": [4.57, 4.49], "mean_tensile_surface_stress_averaged_over_directions_N_per_m": 2.4, "outer_atoms_move_out_from_slab_middle_A": [{"Al": 0.02}, {"Al": -0.06}]}, "structure": {"cell": {"a": 3.203, "b": 13.916, "c": 3.105}, "sites": [["W", "4c", 0, 0.0902, 0.25], ["Al", "4c", 0, 0.3001, 0.25], ["B", "4c", 0, 0.4655, 0.25]], "relaxed_in": "r²SCAN", "starting_structure": "a calculated one from the Materials Project", "slab": {"atoms": 60, "thickness_A": 15.6, "surface_cell": {"a": 6.21, "b": 7.14, "gamma": 90.0}}}, "ground_state": {"method": "r²SCAN", "program": "dft", "energy_above_hull_meV_per_atom": 0, "magnetic_order": "none"}, "notes_on_the_results": {"notes": ["The cut breaks 27.1 W–B (2.36 Å), 20.3 W–Al (2.70 to 2.92 Å), 9.0 Al–Al (2.63 Å), 9.0 W–W (3.20 Å) and 2.3 Al–B (2.30 Å) bonds per nm², for the two new faces together.", "Another cut of this face gives 2.89 J/m², as the mean of its two sides."]}, "run_times": {"this_property": ["The learned potential PET-OMat, first guess at the structure, which DFT may not use (6 atoms): 8 s on 4 vCPUs (AMD EPYC).", "The learned potential PET-OMat, screening and relaxations of candidate slabs, 3 runs (at most 112 atoms): from 30 s (1 face) to 3.1 min (14 faces) on 16 vCPUs, summing to 4.5 min.", "r²SCAN relaxation in a fixed cell, 4 runs (cell with vacuum): from 12 s (12 atoms, 144 k-points, 4 steps) to 2.9 min (60 atoms, 36 k-points, 8 steps) on 16 vCPUs (AMD EPYC), summing to 4.4 min.", "r²SCAN single point (12 atoms, 306 k-points, cell with vacuum): 28 s on 4 vCPUs (AMD EPYC).", "r²SCAN single point, 7 runs: from 10 s (6 atoms, 3,060 k-points) to 91 s (60 atoms, 72 k-points, cell with vacuum) on 16 vCPUs, summing to 4.1 min.", "Together these used 3.5 vCPU-hours.", "These runs were for 4 cuts of its faces together."]}}